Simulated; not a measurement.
{"formula": "AgAuNb2S4", "space_group": "P-3m1", "property": "orbital make-up of the electronic states", "method": {"name": "r²SCAN, with Löwdin's projections of the states", "program": "our DFT code", "known_error": "In our tests on 61 crystals, our DFT code and VASP agreed within 0.05 eV on a centre and 1 point on a share nine times in ten, but another choice of orbitals often changes a share by 10 to 60% of itself, and typically moves a centre by 0.1 eV, or by 0.3 for an early metal's d and 0.7 for a metal's p."}, "notes": ["Our DFT code projects the states on free atoms' orbitals, made orthogonal by Löwdin's method, and our own script averages over energy, so counts and shares are approximate.", "A shell's centre is the mean energy of the middle 80% of its filled states, over all its element's atoms, and its marks are the means around their 10% and 90% points. Its count includes its share of the bonds, so a formally empty shell has one too.", "Energies are from the Fermi level, and states are counted down to −12 eV, or −17 for Nb 4d and S 3p. A shell may have gaps between its marks, so its centre is a mean and needn't be a level. Weight in a distant band can pull a mark far out, and the centre too.", "Densities of states are of both spins, and are converged to about 5%, except beside narrow peaks and in dips. Those at the Fermi level are averaged over about 0.1 eV, so beside a steep edge they take in its tail.", "The rest of the states lies in shells that aren't named, such as most elements' outer s, or in no orbital, as between the atoms. Most metals' empty p shells aren't projected on, so their neighbours' counts and shares take in part of that weight.", "These states are calculated without spin–orbit coupling, which would split Au 5d.", "The remaining notes are on the crystal's structure and ground state.", "r²SCAN puts Cu's and Ag's filled d levels too high, so such a compound's gap is typically 0.6 to 1.1 eV too narrow, and can close."], "structure": {"cell": {"a": 3.35, "c": 15.596}, "sites": [["Ag", "1a", 0, 0, 0], ["Au", "1b", 0, 0, 0.5], ["Nb", "2d", "1/3", "2/3", 0.2524], ["S", "2c", 0, 0, 0.1534], ["S", "2c", 0, 0, 0.3512]], "relaxed_in": "r²SCAN", "starting_structure": "a calculated one from the Open Quantum Materials Database"}, "values": {"filled_shells": {"Ag 4d": {"electrons_per_atom": 9.8, "centre_eV": -4.84, "lower_mark_eV": -6.1, "upper_mark_eV": -3.6}, "Au 5d": {"electrons_per_atom": 9.6, "centre_eV": -4.0, "lower_mark_eV": -5.9, "upper_mark_eV": -2.5}, "Nb 4d": {"electrons_per_atom": 4.2, "centre_eV": -3.21, "lower_mark_eV": null, "upper_mark_eV": -0.6}, "S 3p": {"electrons_per_atom": 4.5, "centre_eV": -4.39, "lower_mark_eV": -6.8, "upper_mark_eV": -2.3}}, "states_at_the_fermi_level_per_eV_per_atom": 0.064, "mean_states_per_eV_per_atom_in_ranges_from_the_fermi_level": {"−1.5 to 0 eV": 0.33, "−0.3 to 0 eV": 0.13, "0 to 0.3 eV": 0.055, "0 to 1.5 eV": 0.19}, "shares_at_the_fermi_level_percent": {"Nb 4d": 73, "S 3p": 13, "Au 5d": 1, "Ag 4d": 1, "the rest": 11}, "states_at_the_fermi_level_per_eV_per_atom_of_its_element": {"Ag 4d": 0.004, "Au 5d": 0.006, "Nb 4d": 0.19, "S 3p": 0.017}}, "ground_state": {"method": "r²SCAN", "program": "our DFT code", "energy_above_hull_meV_per_atom": 0, "magnetic_order": "none"}, "notes_on_the_results": {"notes": ["Part of Nb 4d lies far down, among the s bands, which pull its lower mark down to −9.4 eV, so that isn't given as a value.", "Within 1.5 eV of the Fermi level the density of states, per eV and atom and averaged over about 0.1 eV, is highest (0.69) at −0.85 eV. It stays above half of that from −1.13 to −0.53 eV. Within 1.5 eV of the Fermi level it is lowest (0.044) at +0.05 eV."]}, "run_times": {"this_property": ["Our DFT code, r²SCAN single point with density of states (8 atoms, 432 k-points, 2,645-point k-mesh for the density of states): 12 s on 16 vCPUs (AMD EPYC)."]}}